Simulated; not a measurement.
{"formula": "BiInTe3", "space_group": "P2_1/m", "property": "band gap under pressure", "method": {"name": "r²SCAN+rVV10, from cells of slightly less and more volume with the shape and atoms relaxed, at 0 K", "program": "dft", "known_error": "In our tests of r²SCAN on nine mostly stiff crystals without moments, the gap's dE/d ln V was on average 1.0 eV from the measured one and its dE/dP 7 meV per GPa, though a soft crystal's error per GPa can be many times that."}, "notes": ["The remaining notes are on the crystal's structure and ground state.", "The ground state's two gaps alone don't show whether spin–orbit coupling has inverted the bands.", "Without spin–orbit coupling, the gap in r²SCAN+rVV10 of a compound of Pb, Bi or Po can be far wider than the real one, as it is in PbTe and Bi₂Te₃.", "With spin–orbit coupling a gap in r²SCAN+rVV10 is usually too narrow, unless the bands are inverted, so it needn't be nearer the real one than the gap without."], "caution": "Some of these results are doubtful; see the notes after them.", "values": {"gap_slope_with_pressure_meV_per_GPa": 3.3, "gap_slope_with_log_volume_eV": -0.06, "least_direct_gap_slope_with_log_volume_eV": 0.06, "hydrostatic_bulk_modulus_GPa": 17.6}, "structure": {"cell": {"a": 8.136, "b": 4.28, "c": 11.215, "beta": 89.6}, "sites": [["Bi", "2e", 0.2075, 0.25, 0.4351], ["In", "2e", 0.4416, 0.25, 0.8756], ["Te", "2e", 0.0151, 0.25, 0.6734], ["Te", "2e", 0.5078, 0.25, 0.6381], ["Te", "2e", 0.7371, 0.25, 0.0193]], "relaxed_in": "r²SCAN+rVV10", "starting_structure": "a calculated one from the Alexandria database"}, "ground_state": {"method": "r²SCAN+rVV10", "program": "dft", "energy_above_hull_meV_per_atom": 109, "band_gap_eV": 0.44, "band_gap_with_spin_orbit_eV": 0.1, "magnetic_order": "none"}, "notes_on_the_results": {"notes": ["With 2% less and more volume (steps of 0.02 in ln V), and the shape and atoms relaxed, the pressure changes by +0.38 and −0.33 GPa, which is a bulk modulus of 17.6 GPa. Each 1% of volume changes a by 0.35%, b by 0.26% and c by 0.38%, and the angles too.", "The r²SCAN+rVV10 gap changes by +1 meV when squeezed and by −2 meV when stretched, so dE/d ln V is −0.06 eV and dE/dP is 3.3 meV per GPa.", "The least direct gap changes by −2 meV when squeezed and by 0 meV when stretched, so its dE/d ln V is 0.06 eV and its dE/dP is −3.2 meV per GPa. The two sides differ, so that slope is rough.", "In this method a strain lowers the structure's energy, so it is mechanically unstable, and these results are for it with its symmetry kept.", "A slope of under 1 eV in the volume is within the method's error, so even its sign is unsure.", "Spin–orbit coupling more than halves the gap in r²SCAN+rVV10, so these values, which leave it out, may be far off.", "The remaining notes are on the crystal's structure and ground state.", "Started from a learned potential's guess instead, DFT relaxes the crystal into another form, with space group P2_1/m and 39.40 Å³ per atom, which is 39 meV per atom lower.", "Another structure of this formula, one built by analogy in space group P2_1/m too but with its atoms arranged differently, lies 77 meV per atom below the crystal."]}, "run_times": {"this_property": ["r²SCAN+rVV10 relaxation in a fixed cell, 9 runs (10 atoms, 120 k-points): from 14 s (3 steps) to 33 s (6 steps) on 16 vCPUs (AMD EPYC), summing to 3.7 min.", "r²SCAN+rVV10 single point with band energies, 3 runs (10 atoms, 60 k-points, bands at 35 k-points): 8 to 15 s each on 16 vCPUs (AMD EPYC), summing to 36 s.", "Together these used 68 vCPU-minutes."]}}